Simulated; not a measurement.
{"formula": "AgAuTe2", "space_group": "Immm", "property": "Mössbauer parameters", "of": {"nucleus": "197Au"}, "method": {"name": "r²SCAN+rVV10", "program": "dft", "known_error": "Those of linear gold(I) were 11 to 38% too small, and those of square-planar gold(III) up to 1.9 mm/s off, most of all where the measured one is near zero."}, "notes": ["Spin–orbit coupling is left out, which can move the gradients at and beside Au and Te. In our tests it moved some heavy elements' by next to nothing, and Bi's in Bi₂Se₃ by over half."], "values": {"sites": {"Au": {"isomer_shift_mm_per_s": null, "quadrupole_splitting_mm_per_s": 2.23, "Vzz_1e21_V_per_m2": 20.7, "asymmetry": 0.31, "Vzz_axis": "along b"}}}, "structure": {"cell": {"a": 4.061, "b": 4.399, "c": 11.819}, "sites": [["Ag", "2a", 0, 0, 0], ["Au", "2c", 0.5, 0.5, 0], ["Te", "4j", 0.5, 0, 0.3438]], "relaxed_in": "r²SCAN+rVV10", "starting_structure": "a calculated one from the Alexandria database"}, "ground_state": {"method": "r²SCAN+rVV10", "program": "dft", "energy_above_hull_meV_per_atom": 52, "magnetic_order": "none"}, "notes_on_the_results": {"notes": ["The parameters are for atoms at rest. Velocities are for the γ ray of 77.3 keV. The splitting has the sign of eQVzz, for the ground level's tabulated quadrupole moment Q of +547 mb (Stone, IAEA, INDC(NDS)-0833, 2021).", "At Au the isomer shift comes out as +1.35 mm/s.", "By Löwdin's projections in the DFT code, Au's d orbitals hold 9.63 electrons, and dxy + dx²−y² − (dxz + dyz)/2 − dz² is −0.20, with z along the axis of Vzz. These counts move charge from anions to cations, so they compare only between sites with like neighbours, and to about 0.03 electron. A positive imbalance makes Vzz more positive, but uneven p orbitals, which aren't counted, often outweigh it.", "The isomer shift is against a source in Pt, from the density at the nucleus by a straight line that is fitted to the measured shifts of 12 sites. It misses those by nearly a fifth of their range, so the shift isn't given as a value."]}, "run_times": {"this_property": ["r²SCAN+rVV10 single point with electric field gradients (4 atoms, 10,800 k-points): 40 s on 16 vCPUs (Intel Xeon).", "r²SCAN+rVV10 single point with electric field gradients on a coarser k-mesh as a check (4 atoms, 3,840 k-points): 52 s on 4 vCPUs (Intel Xeon).", "r²SCAN+rVV10 single point (4 atoms, 2,048 k-points): 15 s on 16 vCPUs (AMD EPYC).", "Together these used 18 vCPU-minutes."]}}